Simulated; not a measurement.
{"formula": "HgBi2", "space_group": "C2/c", "property": "optical response and colour of a metal", "method": {"name": "r²SCAN+rVV10", "program": "dft", "known_error": "In our tests on 21 metals, its reflectance near 633 nm missed the measured one by 4 percentage points in the median, but by 19 to 28 in copper, TiN and AuAl₂, and in an earlier test by 38 in VN."}, "notes": ["The spectrum is that of independent particles, without local fields or spin–orbit coupling. The free electrons' damping isn't calculated, but taken as 0.1 eV. The transitions between bands are smeared by 0.1 eV, and their lifetimes, which would smooth peaks and dips, are left out.", "A reflectance is a flat surface's at normal incidence, and the colour is that of its mirror reflection in daylight. They and ε are means over polarisations. The film is free-standing and has that mean ε, and the sunlight is AM1.5G. The sphere is far smaller than the wavelength, and a value for a range is a mean over photon energy.", "The lowest plasmon is taken as the first energy at which ε₁ rises through zero with an ε₂ under 2, or under 5 if that zero is sharp. The strongest peak of energy loss can lie far higher. Over 8 eV ε₁ often grazes zero, so the plasmon can be many eV wide, and another zero could have counted. Its energy hasn't been tested against measurement."], "structure": {"cell": {"a": 18.816, "b": 3.27, "c": 6.267, "beta": 103.73}, "sites": [["Hg", "4c", 0.25, 0.25, 0], ["Bi", "8f", 0.0894, 0.1077, 0.7986]], "relaxed_in": "r²SCAN+rVV10", "starting_structure": "a calculated one from the Alexandria database"}, "values": {"unscreened_plasma_energy_of_free_electrons_eV": 8.4, "least_unscreened_plasma_energy_over_polarisations_eV": 8.07, "polarisation_of_plasmon_and_onset": "in the direction in which the crystal conducts best", "lowest_plasmon_eV": 11.53, "interband_onset_eV": null, "reflectance_percent": {"450 nm": 78, "550 nm": 85, "633 nm": 86, "650 nm": 86}, "permittivity_at_633_nm": {"ε1": -25, "ε2": 10}, "interband_ε2": {"0.5 eV": 87, "0.75 eV": 33, "1 eV": 20, "1.25 eV": 11, "1.5 eV": 17, "2 eV": 8.5, "3 eV": 4.3, "5 eV": 4.6}, "plasmonic_quality_−ε1/ε2_at_633_nm": 2.5, "colour_CIELAB": {"L*": 94, "a*": -1, "b*": 5, "C*": 6}, "sunlight_absorbed_by_an_opaque_piece_percent": 14, "daylight_through_a_10_nm_film_percent": 30, "width_of_hyperbolic_range_eV": 0.0, "absorption_of_a_small_sphere_in_water_um2_per_um3": {"400 to 700 nm": 17, "700 to 1350 nm": 1.7}, "mean_interband_ε2_from_800_to_2500_nm": 27}, "ground_state": {"method": "r²SCAN+rVV10", "program": "dft", "energy_above_hull_meV_per_atom": 63, "magnetic_order": "none"}, "notes_on_the_results": {"notes": ["The free electrons' plasma energy is 8.40 eV (9.0 at 45° from a, 8.1 at 36° from c and 8.1 at 20° from b). The plasmon is given for light polarised in the direction in which the crystal conducts best. With the transitions between bands, the lowest plasmon lies at 11.53 eV, where that polarisation's ε₁ rises through zero and ε₂, with the free electrons' part, is 0.81.", "Up to 8 eV, the mean ε₂ of the transitions between bands has local peaks of 18 at 1.6 eV and 7.3 at 4.6 eV. For light polarised in the direction in which the crystal conducts best, the ε₂ of the transitions between bands is already over 1 at 0.3 eV, the lowest energy that is looked at, so no onset is given. A clear window, in which it stays under 1 just above the plasmon, is looked for only where the plasmon lies under 5 eV.", "At 633 nm, by axis, ε is −32 + 6.6i at 33° from a, −22 + 15i along b and −20 + 8.4i at 19° from c. Depending on the polarisation, the reflectance runs from 81 to 93%, a contrast of 13 points by the unrounded values.", "Between 0.5 and 5 eV, a small sphere of it in water absorbs with its most prominent peak at 3.92 eV, where its cross-section for each volume is 85 μm² per μm³ and ε is −3.8 + 2.8i for the polarisation that absorbs most. The sphere's plasmon needs ε₁ near −3.5 and a small ε₂.", "From 7.29 eV to 8 eV, the highest that is looked at, ε₁ is negative for one polarisation and positive for another. But to count as hyperbolic it has to be larger in size than ε₂ in both, and no such range is 0.05 eV wide. Within that stretch it comes nearest at 7.76 eV, where ε is −1.5 + 1.9i along b and 0.59 + 2.0i along a.", "The remaining notes are on the crystal's structure and ground state.", "The crystal's relaxation began in space group P-1 with 6 atoms in the primitive cell, and ended within 0.03 Å of the higher symmetry of space group C2/c."]}, "run_times": {"this_property": ["r²SCAN+rVV10 single point with independent-particle optics (6 atoms, 336 k-points, 51 empty bands): 17 min on 16 vCPUs (AMD EPYC)."]}}